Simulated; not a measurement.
{"formula": "Ba2Ni2Rh", "space_group": "R-3m", "property": "electric field gradients and quadrupole couplings", "method": {"name": "r²SCAN+rVV10", "program": "dft", "known_error": "These runs use the DFT code's usual PAW data, as the ground state did."}, "notes": ["The gradients are for atoms at rest. Vzz is the tensor's principal value of largest size. A coupling is the size of eQVzz/h, for the isotope's tabulated quadrupole moment Q (Stone, IAEA, INDC(NDS)-0833, 2021).", "The gradients are those of the magnetic state, whose order, uneven filling of the orbitals or slight distortion can give a site a gradient or an asymmetry that the structure's symmetry forbids. Where it makes a site's atoms differ, the largest is given. An NQR line leaves out the hyperfine field of that order, which would split it."], "caution": "Some of these results are doubtful; see the notes after them.", "structure": {"cell": {"a": 4.243, "c": 27.148}, "sites": [["Ba", "6c", 0, 0, 0.4233], ["Ni", "6c", 0, 0, 0.3218], ["Rh", "3a", 0, 0, 0]], "relaxed_in": "r²SCAN+rVV10", "starting_structure": "a calculated one from the Alexandria database"}, "values": {"sites": {"Ba": {"Vzz_1e21_V_per_m2": -2.77, "asymmetry": 0.0, "Vzz_axis": "along c (towards a neighbouring Ni)", "isotope": "137Ba", "quadrupole_coupling_size_MHz": 15.8, "highest_NQR_line_MHz": 7.9}, "Ni": {"Vzz_1e21_V_per_m2": null}, "Rh": {"Vzz_1e21_V_per_m2": null}}}, "ground_state": {"method": "r²SCAN+rVV10", "program": "dft", "energy_above_hull_meV_per_atom": 18, "magnetic_order": "ferromagnetic", "kind_of_order_is_decided_in_this_method": false}, "notes_on_the_results": {"notes": ["In 10²¹ V/m², Vzz comes out as −0.29 (asymmetry 0.00) at Ni and +0.34 (asymmetry 0.00) at Rh. That isn't given as a value, since it changes much with the k-points.", "The remaining notes are on the crystal's structure and ground state.", "The magnetic order is undecided, since no order with opposed spins was tried. DFT often gives a metal weak moments that the real one lacks, so this one's may not be real."]}, "run_times": {"this_property": ["r²SCAN+rVV10 single point with electric field gradients (5 atoms, 3,267 k-points, spin-polarised): 1.7 min on 16 vCPUs (Intel Xeon).", "r²SCAN+rVV10 single point with electric field gradients on a coarser k-mesh as a check (5 atoms, 1,350 k-points, spin-polarised): 60 s on 4 vCPUs (Intel Xeon).", "Together these used 32 vCPU-minutes."]}}